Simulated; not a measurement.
{"formula": "BaGdFe2O5", "space_group": "Pmma", "property": "lattice thermal conductivity", "of": {"temperature_K": 300}, "method": {"name": "the phonons' Boltzmann equation with three-phonon, four-phonon and isotope scattering but none by spins, and wave-like tunnelling between branches, on forces from r²SCAN+U", "program": "The DFT code, phono3py 4.13 and FourPhonon 1.3, with our own scripts for the force constants", "known_error": "In our test of r²SCAN near 300 K on 7 crystals with such strongly damped phonons, it was typically a factor of 1.4 from the measured value, and mostly too low. None of those was a metal or a magnet, or held hydrogen."}, "notes": ["The conductivity is a mean over directions, for the perfect lattice as it is at 0 K, whether or not that survives to this temperature.", "The force constants were fitted to the forces in 40 randomly displaced supercells, with Born charges found by perturbation theory with PBEsol+U, on the crystal as relaxed in that, with a U of 3.5 eV on Fe.", "The strongest bonds set the cubic forces' share, which says little of a loosely held atom.", "The carriers' medians are weighted by the heat that each mode carries, and that of the free path needn't be the product of the other two. These medians follow whichever modes still carry the heat, so more scattering can raise them.", "Branches are counted from the lowest at each wavevector.", "The phonons' mesh has 385 wavevectors, and a listed mode's share of the heat is that of all its equivalent wavevectors together. The modes nearest Γ also stand for the longer waves that the mesh misses, so their shares, and those of the lowest frequencies, depend on the mesh.", "Tunnelling between branches is in the conductivity, and is left out of the shares of the heat and of the medians.", "An element's sites are numbered in the order in which the structure lists them.", "The heat capacity and the diffusivity too are the vibrations' alone.", "Wavevectors q are in the reciprocal axes of the conventional cell.", "The remaining notes are on the crystal's structure and ground state.", "In our tests on oxides, the gap in r²SCAN with a U missed measured ones by 0.5 eV on average, and was about as often too wide as too narrow.", "r²SCAN+U can choose the wrong magnetic order, or give one to a crystal that really has none."], "caution": "Some of these results are doubtful; see the notes after them.", "structure": {"cell": {"a": 8.117, "b": 3.861, "c": 7.597}, "sites": [["Ba", "2a", 0, 0, 0], ["Gd", "2c", 0, 0, 0.5], ["Fe", "2f", 0.25, 0.5, 0.2529], ["Fe", "2f", 0.25, 0.5, 0.7326], ["O", "2e", 0.25, 0, 0.3114], ["O", "2e", 0.25, 0, 0.6811], ["O", "2f", 0.25, 0.5, 0.0046], ["O", "4j", 0.0131, 0.5, 0.3087]], "relaxed_in": "r²SCAN+U (U = 2.5 eV on Fe)", "starting_structure": "a measured one from the Crystallography Open Database"}, "values": {"conductivity_W_per_m_K": 3.5, "conductivity_by_axis_W_per_m_K": {"a": 3.3, "b": 4.4, "c": 2.9}, "isotopically_pure_conductivity_W_per_m_K": 3.5, "conductivity_in_100_nm_grains_W_per_m_K": 2.7, "conductivity_by_axis_within_one_100_nm_grain_W_per_m_K": {"a": 2.5, "b": 3.5, "c": 2.2}, "frequency_below_which_heat_is_carried_in_100_nm_grains_cm-1": {"50%": 72, "90%": 319}, "percent_of_heat_by_the_lowest_three_branches_in_100_nm_grains": 49, "lattice_thermal_diffusivity_mm2_per_s": 1.3, "isochoric_heat_capacity_MJ_per_m3_K": 2.61, "heat_carriers": {"median_free_path_nm": 21, "median_speed_km_per_s": 2.7, "median_lifetime_ps": 8.3, "percent_of_heat_capacity_that_carries_half_the_heat": 0.83}, "frequency_below_which_heat_is_carried_cm-1": {"50%": 54, "90%": 264}, "percent_of_heat_by_frequency_cm-1": {"0 to 50": 42, "50 to 100": 30, "100 to 150": 7, "150 to 200": 6, "200 to 250": 4, "250 to 300": 3, "300 to 350": 1, "350 to 400": 1, "400 to 450": 1, "over 450": 4}, "percent_of_heat_by_branch": {"1": 18, "2": 23, "3": 19, "4": 3, "5": 4, "6": 2, "7 to 54": 31}, "modes_that_carry_the_most_heat": [{"branch": 3, "at": "q = (0, 1/11, 0)", "equivalent_wavevectors": 2, "frequency_cm-1": 47, "speed_km_per_s": 5.7, "lifetime_ps": 19, "percent_of_heat": 3.7}, {"branch": 3, "at": "q = (1/5, 0, 0)", "equivalent_wavevectors": 2, "frequency_cm-1": 47, "speed_km_per_s": 5.5, "lifetime_ps": 17, "percent_of_heat": 3.2}, {"branch": 3, "at": "q = (0, 0, 1/7)", "equivalent_wavevectors": 2, "frequency_cm-1": 33, "speed_km_per_s": 5.2, "lifetime_ps": 26, "percent_of_heat": 3.0}, {"branch": 3, "at": "q = (1/5, 0, 1/7)", "equivalent_wavevectors": 4, "frequency_cm-1": 54, "speed_km_per_s": 4.9, "lifetime_ps": 13, "percent_of_heat": 3.0}, {"branch": 3, "at": "q = (0, 1/11, 1/7)", "equivalent_wavevectors": 4, "frequency_cm-1": 54, "speed_km_per_s": 5.0, "lifetime_ps": 12, "percent_of_heat": 3.0}, {"branch": 2, "at": "q = (1/5, 0, 0)", "equivalent_wavevectors": 2, "frequency_cm-1": 32, "speed_km_per_s": 3.6, "lifetime_ps": 30, "percent_of_heat": 2.5}, {"branch": 2, "at": "q = (1/5, 1/11, 1/7)", "equivalent_wavevectors": 8, "frequency_cm-1": 38, "speed_km_per_s": 3.0, "lifetime_ps": 16, "percent_of_heat": 2.5}, {"branch": 2, "at": "q = (0, 1/11, 0)", "equivalent_wavevectors": 2, "frequency_cm-1": 31, "speed_km_per_s": 3.7, "lifetime_ps": 28, "percent_of_heat": 2.4}], "heat_capacity_weighted_anharmonic_linewidth_percent_of_frequency": 4.3, "cubic_forces_at_classical_thermal_displacements_percent_of_harmonic": 17, "four_phonon_percent_of_heat_carrying_phonons_scattering": 8, "tunnelling_percent_of_conductivity": 16}, "ground_state": {"method": "r²SCAN+U", "program": "dft", "energy_above_hull_meV_per_atom": 12, "magnetic_order": "antiferromagnetic"}, "notes_on_the_results": {"notes": ["The forces are those of the antiferromagnetic state that was calculated, at 0 K. Its spins or orbitals then have less symmetry than the crystal, so the fit averages the force constants over their domains, and misses the harmonic forces by 0.5%. Heat that the spins carry is left out, and so is their scattering of phonons. That scattering would lower the lattice's part, above all where the spins are disordered. In our test at 300 K, MnF₂, MnO and MnTe, and NiO and Fe₂O₃ with a U, came out at 0.7 to 1.4 times their measured conductivities, but Cr₂O₃ at 3.4 times.", "The conductivity would be 8% higher without four-phonon scattering, and unchanged in the relaxation-time approximation.", "Our own correction for the longest sound waves, which phono3py's mesh samples poorly, gives 13% of the conductivity.", "The grains' walls are taken to scatter every phonon. The conductivity in grains includes 0.55 W/(m K) of tunnelling, which was calculated again with the walls' scattering added to the modes' widths. The values by axis within one grain include tunnelling.", "Tunnelling isn't calculated again for the mean values without four-phonon scattering and with one isotope of each element, but is held at 0.55 W/(m K).", "By the fitted force constants, the lowest optical mode at Γ is 56 cm⁻¹, with 48% of its kinetic energy on Gd, 22% on O (14% on O4) and 21% on Ba; and the lowest mode of the waves that double the cell, at q = (0, 0, 1/2), is 45 cm⁻¹, moving the atoms mostly along a, with 65% of its kinetic energy on Gd, 21% on Fe (16% on Fe2) and 14% on O. A mode can be low because its atoms are heavy, so these shares needn't show which atom is held most loosely.", "At 300 K its phonons are strongly damped. Heat then also shifts their frequencies, which is left out, and can change the value by a third or more.", "A separate calculation of its harmonic spectrum, by frozen waves, found no imaginary mode at its own wavevectors.", "The remaining notes are on the crystal's structure and ground state.", "The lowest calculated mixture of competing phases rests on the fitted energy of Fe, with which that metal's compounds are usually off by 0.1 eV for each of its atoms, and seldom by over 0.3. Alloys and other metal-rich compounds of Fe are left out in r²SCAN+U, and one of them might lower the mixture."]}, "run_times": {"this_property": ["Drawing of randomly displaced supercells: 3 s on 4 vCPUs (AMD EPYC).", "r²SCAN+U single point, 44 runs (spin-polarised): from 53 s (108 atoms, 4 k-points) to 8.2 min (180 atoms, 2×2×2 k-mesh) on 16 vCPUs (AMD EPYC), summing to 2.4 h.", "PBEsol+U single point, 2 runs (36 atoms, 3×3×3 k-mesh, spin-polarised): 58 to 67 s each on 4 vCPUs (AMD EPYC).", "PBEsol+U search for the lowest filling of the orbitals (36 atoms, 8 k-points, spin-polarised, light settings): 66 s on 16 vCPUs (AMD EPYC).", "PBEsol+U relaxation, 2 runs (36 atoms, spin-polarised): 77 s (3×3×3 k-mesh, 13 steps) and 77 s (96 k-points, 2 steps) on 16 vCPUs (AMD EPYC).", "PBEsol+U single point with band energies, 3 runs (36 atoms, 96 k-points, spin-polarised): from 51 s (bands at 11 k-points) to 84 s (bands at 53 k-points) on 16 vCPUs (AMD EPYC), summing to 3.3 min.", "PBEsol+U DFPT permittivity and Born charges with their ground state (36 atoms, 54 k-points, further k-points of its own for the field's response, spin-polarised): 2.6 min on 16 vCPUs (AMD EPYC).", "phono3py and FourPhonon, phonon Boltzmann transport with three-phonon scattering and randomly sampled four-phonon processes, after a fit of force constants to given forces (18 atoms, 385 three-phonon q-points): 3.5 min on 16 vCPUs (AMD EPYC).", "Together these used 43 vCPU-hours."]}}